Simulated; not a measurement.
{"step": "Al(C2H5)(Cp)* → Al(C2H5)* + (Cp)*", "abbreviations": {"Cp": "cyclopentadienyl, C5H5"}, "face": "RuAl(100)", "about": "Part of a network of reactions for the thermal atomic layer deposition of RuAl on itself. The slab was cut from the crystal at rev-vdW-DF2's lattice (a = 2.993 Å), and is 8.8 Å thick, with its lowest 57% of atoms held and Al outermost. In rev-vdW-DF2 it had the lowest surface energy of 8 endings of 5 low-index faces that aren't polar, each in its smallest cell, at chemical potentials midway between those of the film's equilibria with its two neighbouring solids. In rev-vdW-DF2's tests of this slab with Cl, CO and an adatom, a finer k-mesh than the energies' moved an energy of adsorption by up to 0.02 eV (0.9%), a wider cell (where the site was the same) by 0.02 eV (0.9%), and more held layers by 0.02 eV (1.2%), where the percentages are of those energies' mean size.", "method": "Plane-wave PAW DFT in our DFT code. rev-vdW-DF2 made the structures and vibrations, from starts that learned potentials proposed, and r²SCAN+rVV10, optB88-vdW and RPBE are single points on those structures. optB88-vdW is close kin to rev-vdW-DF2, so their agreement shows little, and RPBE has no dispersion, so it binds large fragments too weakly. A star marks what is adsorbed. Each fragment is alone in its cell on a clean face, where a film that grows is crowded and rough. Energies are electronic, with no zero-point energy unless they say so. The slab is Al48Ru36, with its lowest 48 atoms held, in a cell of 1.07 nm² by 27.5 Å, with a dipole correction. Its k-mesh is 2×2 shifted for structures and 3×3 for energies, which are extrapolated from a Gaussian smearing of 0.2 eV. Each energy had a search for lower electronic states. rev-vdW-DF2's also tested for a magnet, and the other methods have spin only where it found one. Wavenumbers are with the slab held still, so by the reduced mass the stretch of a bond to one of its atoms is too low, by up to about half where that atom is much the lighter. Reactants and products are each at their lowest found, and apart, from runs that aren't among those timed here. Atoms count as bonded within 1.22 times the sum of their covalent radii plus 0.1 Å, and hollows of different stacking aren't told apart.", "search": "The learned potential PET-MAD began 32 scans, and refined the lowest, which it also tried at 24 other places. Another learned potential climbed from 32 copies of the lowest tops. DFT tried 3 of the lowest paths, and a lower one may exist. Moves between sites and conformers are taken to be faster than the step. One calculator jumped between all these structures, which is the likely cause of any warning on its trajectory's energy.", "known_errors": ["Against 15 barriers of small molecules on Ru, Rh, Ir and NiAl, derived from measurements (three are those of functionals that match molecular beams, one of them RPBE), the mean absolute error was 0.41 eV (46% of the mean size) in rev-vdW-DF2, 0.50 (55%) in r²SCAN+rVV10, 0.35 (39%) in optB88-vdW and 0.16 (18%) in RPBE. On average rev-vdW-DF2 put the 7 from the gas 0.56 eV (77%) too low, the 5 splittings on the surface 0.29 eV (31%) too low and the 3 recombinations 0.28 eV (22%) too high. In rev-vdW-DF2, 29 differences between them of over 0.2 eV (0.87 on average) were 58% off, and 86% had the right sign. So rev-vdW-DF2 missed our pass mark (0.2 eV and 25%, with differences under 50% off and 85% right in sign). RPBE met it. Trends between faces are barely tested. No measured case had a halogen, a precursor or a large ligand, or was on Mo or a silicide.", "In all 26 whole reactions that were checked against tabulated enthalpies (of metal halides, carbonyls and RuO₄), all four methods put the way from the gaseous precursor to the film too far uphill, by a mean 1.6 to 1.9 eV a molecule (47% to 57% of the mean size). Their spread doesn't show this error, and how it's shared among the steps is unknown.", "A random 162 steps were searched again on PET-MAD alone, about three times as hard and from another seed. In rev-vdW-DF2 its top was over 0.1 eV lower (about 14% of a typical barrier) in 24, and that much higher in 11. Only 10 of the lower ones were converged saddles that lead to the products, and those were at most 0.5 eV lower.", "As a test of the program alone, VASP made r²SCAN+rVV10 single points on the same structures for 1099 steps of smaller fragments without spin. Its barriers differed from our DFT code's by a mean 0.004 eV (0.6% of their mean size), and by at most 0.03."], "outcome": "The top is a saddle that was converged on DFT's forces, with a negative curvature along its mode. DFT relaxations from its two sides gave the structures before and after it. Those could stop at 0.05 eV/Å, so either may be a shelf and no true minimum.", "top_above_the_reactants_eV": {"r²SCAN+rVV10": 1.42, "optB88-vdW": 0.85, "RPBE": 0.85}, "reaction_energy_eV": {"rev-vdW-DF2": 0.33, "r²SCAN+rVV10": 0.55, "optB88-vdW": 0.34, "RPBE": 0.08, "range": "0.47 eV, 145% of their mean size (0.22 eV without RPBE)", "signs": "agree"}, "rates": {"about": "By transition-state theory, at kT/h over the highest in free energy of the top and the two sides, with no tunnelling, diffusion or count of equivalent paths. Where two fragments meet, a constant is per site, and is to be multiplied by both coverages. The adsorbate's atoms vibrate harmonically on a rigid slab, with imaginary modes and those under 50 cm⁻¹ raised to that, which understates the entropy of what is loosely bound.", "°C": [200, 300, 400], "forward": {"rev-vdW-DF2_zero_point_change_to_the_top_eV": -0.04, "rev-vdW-DF2_prefactor_over_the_top_at_300_°C_per_s": "1.3e+13", "log10_rate_constant_per_s": {"rev-vdW-DF2": [3.2, 5.0, 6.2], "r²SCAN+rVV10": [-1.6, 1.0, 2.8], "optB88-vdW": [4.5, 6.0, 7.1], "RPBE": [4.4, 6.0, 7.1], "range": [6.1, 5.0, 4.3], "range_without_RPBE": [6.1, 5.0, 4.3]}}, "backward": {"rev-vdW-DF2_zero_point_change_to_the_top_eV": -0.04, "rev-vdW-DF2_prefactor_over_the_top_at_300_°C_per_s": "2.2e+11", "log10_rate_constant_per_s": {"rev-vdW-DF2": [5.0, 6.1, 6.9], "r²SCAN+rVV10": [2.5, 4.1, 5.1], "optB88-vdW": [6.3, 7.2, 7.8], "RPBE": [3.6, 4.9, 5.9], "range": [3.8, 3.1, 2.7], "range_without_RPBE": [3.8, 3.1, 2.7]}}}, "in_rev-vdW-DF2": {"apart": {"Al(C2H5)(Cp)*": "Al to 4 Al and 1 Ru; C to 1 Al (×4)", "Al(C2H5)*": "Al to 4 Al and 1 Ru; C to 1 Al", "(Cp)*": "C to 1 Al"}, "along_the_path": {"before": {"eV_against_the_top_on_the_structures_mesh": -0.97, "parting_Al1–C17_Å": 2.15, "bonded": "Al to 4 Al and 1 Ru; C to 1 Al (×4)"}, "top": {"eV_against_the_top_on_the_structures_mesh": 0.0, "parting_Al1–C17_Å": 3.2, "bonded": "Al to 2 Al; C to 1 Al (×4)"}, "after": {"eV_against_the_top_on_the_structures_mesh": -0.01, "parting_Al1–C17_Å": 3.74, "bonded": "Al to 2 Al; C to 1 Al (×3)"}}, "at_the_top": {"bonds_to_the_slab_Å": {"Al1–Al(s)": [2.5, 2.97], "C9–Al(s)": [2.11], "C13–Al(s)": [2.53], "C15–Al(s)": [2.07], "C17–Al(s)": [2.07]}, "own_bonds_Å": {"Al1–C2": 2.0, "C2–C5": 1.54, "C9–C11": 1.46, "C11–C13": 1.38, "C13–C15": 1.49, "C9–C17": 1.57, "C15–C17": 1.58}, "bader_charge_e": -2.28, "bader_charges_e": {"Al1": 0.5, "C2": -0.67, "C5": 0.03, "C9": -0.52, "C11": -0.12, "C13": -0.23, "C15": -0.57, "C17": -0.61}, "work_function_eV": {"clean": 3.36, "with_it": 3.65}, "largest_move_of_a_slab_atom_Å": 0.25, "wavenumbers_cm-1": "32i 53 65 84 100 118 141 166 188 219 243 248 303 365 509 542 544 563 649 716 757 780 802 858 881 895 923 924 963 979 985 1002 1064 1129 1154 1201 1210 1216 1311 1361 1387 1438 1449 1467 2827 2897 2913 2937 2943 2951 2966 2975 3053 3074", "structure_Å": "Al1 0.00 0.00 2.28; C2 0.67 0.98 3.90; H3 -0.21 1.27 4.49; H4 1.17 0.19 4.49; C5 1.62 2.17 3.71; H6 1.94 2.60 4.67; H7 2.53 1.87 3.16; H8 1.15 2.97 3.12; C9 -4.30 2.05 2.12; H10 -5.04 1.51 2.73; C11 -4.12 3.45 2.48; H12 -4.94 4.13 2.74; C13 -2.80 3.84 2.41; H14 -2.43 4.83 2.70; C15 -1.90 2.68 2.10; H16 -1.09 2.61 2.84; C17 -2.86 1.43 2.09; H18 -2.71 0.82 3.01; Al(s) -0.23 -1.28 0.15; Al(s) 1.44 1.26 0.01; Al(s) -5.11 2.08 0.17; Al(s) -3.52 4.55 0.09; Al(s) -1.10 2.90 0.20; Al(s) -2.70 0.49 0.25"}}, "run_times": ["a search for a fragment's poses with the learned potential PET-MAD (102 atoms): 1,015 s on 16 vCPUs (AMD EPYC).", "a search for a step's saddles with the learned potential PET-MAD (102 atoms): 2,017 s on 16 vCPUs (AMD EPYC).", "rev-vdW-DF2 search for a saddle and its ends in our DFT code, with the learned potential PET-MAD choosing the steps, 2 runs (102 atoms): 300 to 1,728 s each on 16 vCPUs (AMD EPYC).", "rev-vdW-DF2 relaxation of a slab in our DFT code (84 atoms): 28 s on 16 vCPUs (AMD EPYC).", "rev-vdW-DF2 single point on a slab in our DFT code, with a search for lower electronic states, 3 runs (84 to 102 atoms): 16 to 309 s each on 16 vCPUs (AMD EPYC).", "r²SCAN+rVV10 single point on a slab in our DFT code, with a search for lower electronic states, 2 runs (84 to 102 atoms): 105 to 171 s each on 16 vCPUs (AMD EPYC).", "optB88-vdW single point on a slab in our DFT code, with a search for lower electronic states, 2 runs (84 to 102 atoms): 30 to 61 s each on 16 vCPUs (AMD EPYC).", "RPBE single point on a slab in our DFT code, with a search for lower electronic states, 2 runs (84 to 102 atoms): 25 to 50 s each on 16 vCPUs (AMD EPYC).", "searches for saddles and their ends with a learned potential, and not DFT (102 atoms): 35 s on one shared H100.", "rev-vdW-DF2 force constants of an adsorbate by finite differences in our DFT code, 3 runs (102 atoms): 776 to 1,145 s each on 16 vCPUs (AMD EPYC, Intel Xeon)."]}